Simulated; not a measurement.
{"formula": "Y5Pd4Ge6", "space_group": "Immm", "property": "relaxed structure and formation energy", "method": {"name": "r²SCAN", "program": "dft", "known_error": "On alloys and other crystals with few anions or none in our tests, it missed measured formation enthalpies by 0.05 eV per atom and volumes by 1.5% on average. Its competing phases and elements may have used any of our builds. Put on one zero, their energies agreed within 0.13 meV per atom in nine of ten, but about one magnetic run in fifty ended in another state."}, "notes": ["A learned potential took the relaxation's first steps, and DFT finished it. No distortion of lower symmetry was looked for, except any that an order of spins or orbitals brings, so the crystal may be unstable against one.", "The hull is built from a list of measured and predicted phases of these elements, in the same method. Most of those were relaxed by a learned potential and then loosely by DFT, which in a few left the potential's cell as it was.", "In our tests the cohesive energies of 22 transition metals missed by 0.4 eV per atom on average, and a compound carries its elements' errors in proportion.", "The states at the Fermi level are averaged over about 0.1 eV.", "A label such as Y1 counts that element's sites, in the structure's order.", "The formation energy is relative to hcp Y (ferromagnetic in r²SCAN, unlike the real metal; the moments lower that metal by about 40 meV per Y atom), fcc Pd (ferromagnetic in r²SCAN, unlike the real metal; the moments lower that metal by about 10 meV per Pd atom) and diamond Ge.", "Our list of phases has no other structure of this formula, so none was compared."], "structure": {"cell": {"a": 4.223, "b": 9.933, "c": 14.096}, "sites": [["Y", "2a", 0, 0, 0], ["Y", "4h", 0, 0.1758, 0.5], ["Y", "4i", 0, 0, 0.2728], ["Pd", "8l", 0, 0.2667, 0.1682], ["Ge", "4j", 0.5, 0, 0.4109], ["Ge", "8l", 0, 0.3729, 0.3508]], "relaxed_in": "r²SCAN", "before_relaxation": {"source": "a guess, made by putting other elements into another crystal's structure, and relaxing or resizing it with learned potentials", "space_group": "Immm", "cell": {"a": 4.2, "b": 10.016, "c": 14.095}, "sites": [["Y", "2a", 0, 0, 0], ["Y", "4h", 0, 0.1758, 0.5], ["Y", "4i", 0, 0, 0.2721], ["Pd", "8l", 0, 0.2696, 0.1724], ["Ge", "4j", 0.5, 0, 0.4117], ["Ge", "8l", 0, 0.3731, 0.3521]]}}, "values": {"formation_energy_eV_per_atom": -1.002, "energy_above_hull_meV_per_atom": 0, "cohesive_energy_eV_per_atom": 5.02, "band_gap_eV": 0.0, "states_at_fermi_level_per_eV_per_atom": 0.25, "unenhanced_sommerfeld_coefficient_mJ_per_K2_per_mol_of_atoms": 0.59, "density_g_per_cm3": 7.34, "volume_Å3_per_atom": 19.71, "magnetic_order": "none", "dimensions_of_bonding": 3, "is_polar": false, "nearest_neighbours_Å": {"Ge–Ge": 2.51, "Pd–Ge": 2.54, "Y–Ge": 2.87}, "neighbours": {"Y1": "8 Ge at 3.24 Å, 4 Pd at 3.56 Å and 6 Y (2 at 3.84 and 4 at 3.85 Å)", "Y2": "6 Ge (2 at 2.87 and 4 at 3.01 Å), 4 Pd at 3.23 Å and 5 Y (1 at 3.49, 2 at 3.65 and 2 at 3.85 Å)", "Y3": "6 Ge (2 at 2.87 and 4 at 3.01 Å), 6 Pd (2 at 3.03 and 4 at 3.24 Å) and 2 Y at 3.65 Å", "Pd": "4 Ge (2 at 2.54, 1 at 2.57 and 1 at 2.78 Å), 6 Y at 3.03 to 3.56 Å and 2 Pd at 3.14 Å", "Ge1": "1 Ge at 2.51 Å, 2 Pd at 2.57 Å and 6 Y (2 at 2.87 and 4 at 3.01 Å)", "Ge2": "1 Ge at 2.53 Å, 3 Pd (2 at 2.54 and 1 at 2.78 Å) and 5 Y (1 at 2.87, 2 at 3.01 and 2 at 3.24 Å) [1 more Y at 3.86 Å]"}, "lowest_mixture_of_other_formulas": [{"formula": "YPdGe", "space_group": "Pmmn", "share_of_atoms": 0.6, "formation_energy_eV_per_atom": -1.053, "structure_is_by_analogy": true}, {"formula": "Y2PdGe3", "space_group": "P6/mmm", "share_of_atoms": 0.4, "formation_energy_eV_per_atom": -0.881, "structure_is_by_analogy": true}], "energy_above_that_mixture_meV_per_atom": -18}, "notes_on_the_results": {"notes": ["The relaxed crystal is itself among the listed phases, one built by analogy with a form of Sc₅Pd₄Si₆.", "No lower state came from starting with parallel spins."]}, "run_times": {"relaxation_and_ground_state": ["The learned potential PET-MAD, first guess at the structure, which DFT may not use (15 atoms): 11 s on 4 vCPUs (AMD EPYC).", "r²SCAN single point, 2 runs (15 atoms): 17 s (135 k-points, light settings) and 24 s (40 k-points, spin-polarised) on 4 vCPUs (AMD EPYC).", "r²SCAN single point, 3 runs (15 atoms): from 13 s to 13 s (both of those: 135 k-points, spin-polarised, light settings) on 16 vCPUs (AMD EPYC), summing to 39 s.", "r²SCAN relaxation (15 atoms, 135 k-points, 5 steps): 17 s on 16 vCPUs (AMD EPYC).", "r²SCAN single point with band energies (15 atoms, 160 k-points, bands at 135 k-points): 18 s on 16 vCPUs (AMD EPYC).", "Together these used 23 vCPU-minutes."]}}